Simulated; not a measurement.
{"material": "Pt(001) on SiO₂(111) (α-cristobalite structure)", "family": "metal films on oxides and halides", "design": {"metal": "Pt(001)", "substrate": "cristobalite-SiO2(111)"}, "interface": "Pt(001) on SiO₂(111) (α-cristobalite structure)", "metal_structure": "fcc", "model": "A clean film on a clean face, at 0 K. It is strained to a common cell with at least six of its atoms to a layer, and never to a smaller one or a multiple of that, even where the two lattices match, so it usually meets the face at many different sites. The work of adhesion is the work to part them, or twice the metal's surface energy if that is less. The contact angle follows from it by the Young–Dupré equation.", "method": "r²SCAN+rVV10 with PAW, in the DFT code. The learned potential PET-MAD searched for the face's reconstruction and the film's placing, and DFT relaxed the lowest that it found, with the ceramic's lower half held and the film's outer layers rigid. There is no dipole correction. The film was laid on two reconstructions. The first is from a search of the face's smallest cell, and the second is the lowest that fits this cell from further searches, of larger cells too. The work is counted from the more stable interface, which is the second, to the lower of the two bare slabs and of the two free films. The structures, the distances and the work before the sides relax are that interface's. Each material's crystal, the ceramic's surface energy and the metal's were calculated once beforehand, and aren't among this design's timed runs. The crystals are from the DFT code, and a surface energy whose method isn't given above is from the DFT code.", "check_against_measurements": {"summary": "The work of adhesion was compared with published wetting, mostly read at second hand (Harding 1970, Ogino 1973, Li 1992, Gladkikh 2015, and others). Nearly all is of liquid drops, whose works were divided by 0.78, the median ratio of the liquids' measured tensions to the calculated surface energies. On 46 pairs, changes were 0.73 J/m² off, against 0.84 for predicting none, but changes of substrate alone were no better than predicting none, and Fe, Co and Ni on silica came out about 1 J/m² too low. So the least change is supported only for a change of metal. A single contact angle, fitted to all pairs, does better, at 0.60. Pairs that reacted in the laboratory were left out, though some are allowed here, such as Ti on MgO. The angle was not scored, and the height and the barrier are unchecked. Three pairs that were found later, on Y₂O₃ and BaTiO₃, were missed by 0.4 to 0.6 J/m², and leave those figures nearly as they are. Only 16 of the listed crystals were compared, so the rest are unchecked, as are films of Sb, Bi and compounds.", "properties": {"work of adhesion": {"bar": "missed, with an error in a change of 0.73 J/m² where at most 0.45 was allowed, and 73% of signs right where 80% were needed", "least_change_taken_as_resolved": "0.8 J/m²"}}, "failed": {"a work of adhesion's change between two substrates": "an error in a change of 0.68 J/m², against a bar of 0.45 and 0.60 for predicting no change"}}, "caution": "Some of these results are doubtful; see the notes after them.", "work_of_adhesion_J_per_m2": 0.3, "work_to_part_J_per_m2": 0.3, "work_to_part_before_sides_relax_J_per_m2": 0.31, "work_to_part_by_PET_MAD_J_per_m2": 0.0, "given_back_as_sides_relax_J_per_m2": {"film": 0.0, "ceramic": 0.0}, "contact_angle_degrees": 152, "metal_surface_energy_J_per_m2": 2.5, "ceramic_surface_energy_mean_of_both_faces_J_per_m2": null, "first_layer_above_highest_ceramic_atom_angstrom": 2.85, "first_layer_to_nearest_ceramic_atom": {"Pt–Si": {"least_angstrom": 3.77, "mean_angstrom": 4.24, "film_atoms": 14, "film_atoms_near_the_least": 8, "near_means_within_angstrom": 0.35}, "Pt–O": {"least_angstrom": 2.84, "mean_angstrom": 3.57, "film_atoms": 14, "film_atoms_near_the_least": 2, "near_means_within_angstrom": 0.35}}, "in_the_top_angstrom_of_a_cell_of_the_bare_face": "6 O and 4 Si, over the 2 cells that the film spans, for the reconstruction under the film", "area_angstrom2": 105.0, "film_principal_strains": [0.0412, -0.065], "angle_as_laid_between_film_shortest_in_plane_bond_and_face_shortest_repeat_degrees": 11.3, "k_mesh": [3, 2, 1], "electron_barrier_with_HSE06_edges_eV": 3.73, "ceramic_HSE06_gap_on_its_mesh_eV": 7.63, "barrier_range_over_the_middle_atoms_eV": 0.51, "barrier_definition": "The bulk's HSE06 conduction edge, lined up on the electrostatic potential at the slab's middle atoms, less the slab's r²SCAN+rVV10 Fermi level. The range is the span of those atoms' line-ups. That span is between single sites of a thin, relaxed slab, and isn't the mean's error. In 173 test designs the innermost atoms alone moved the mean by at most about 0.25 eV.", "crystals": ["SiO₂ is indexed in P41212, with a = 4.897 Å, c = 6.746 Å, as DFT relaxed it. It started from the Crystallography Open Database's entry 9009686, which PET-MAD relaxed first."], "structure_relaxed_by_PET_MAD": {"cell_angstrom": [[3.463, 7.583, 0.0], [-10.388, 7.583, 0.0], [0.0, 0.0, 31.543]], "elements": ["Si", "Si", "O", "O", "O", "O", "O", "O", "Si", "Si", "O", "O", "O", "O", "O", "O", "Si", "Si", "O", "O", "Si", "Si", "O", "O", "Si", "Si", "O", "O", "O", "O", "O", "O", "Si", "Si", "O", "O", "O", "O", "O", "O", "Si", "Si", "O", "O", "Si", "Si", "O", "O", "Si", "Si", "O", "O", "O", "O", "O", "O", "Si", "Si", "O", "O", "O", "O", "O", "O", "Si", "Si", "O", "O", "Si", "Si", "O", "O", "Si", "Si", "O", "O", "O", "O", "O", "O", "Si", "Si", "O", "O", "O", "O", "O", "O", "Si", "Si", "O", "O", "Si", "Si", "O", "O", "Pt", "Pt", "Pt", "Pt", "Pt", "Pt", "Pt", "Pt", "Pt", "Pt", "Pt", "Pt", "Pt", "Pt", "Pt", "Pt", "Pt", "Pt", "Pt", "Pt", "Pt", "Pt", "Pt", "Pt", "Pt", "Pt", "Pt", "Pt", "Pt", "Pt", "Pt", "Pt", "Pt", "Pt", "Pt", "Pt", "Pt", "Pt", "Pt", "Pt", "Pt", "Pt", "Pt", "Pt", "Pt", "Pt", "Pt", "Pt", "Pt", "Pt", "Pt", "Pt", "Pt", "Pt", "Pt", "Pt"], "positions_angstrom": [[-5.518, 10.136, 6.587], [-2.056, 2.553, 6.587], [-5.874, 11.367, 5.529], [-2.411, 3.784, 5.529], [-0.776, 6.009, 5.5], [-7.701, 6.009, 5.5], [-4.474, 8.885, 6.311], [-1.011, 1.303, 6.311], [-5.589, 12.96, 5.773], [-2.127, 5.378, 5.773], [-6.952, 9.458, 6.882], [-0.026, 9.458, 6.882], [-1.386, 3.483, 7.754], [-4.848, 11.066, 7.754], [-6.877, 13.843, 6.253], [-3.414, 6.26, 6.253], [3.191, 7.64, 7.12], [-3.734, 7.64, 7.12], [1.288, 3.142, 7.768], [-2.175, 10.724, 7.768], [-8.193, 9.394, 7.914], [-1.268, 9.394, 7.914], [-9.209, 8.147, 7.672], [-2.284, 8.147, 7.672], [0.019, 3.789, 8.517], [-3.444, 11.372, 8.517], [0.3, 5.366, 8.651], [-6.625, 5.366, 8.651], [2.214, 7.22, 8.347], [-4.711, 7.22, 8.347], [-7.479, 9.394, 9.36], [-0.554, 9.394, 9.36], [1.39, 6.3, 9.413], [-5.535, 6.3, 9.413], [-0.203, 3.077, 9.958], [-3.666, 10.66, 9.958], [2.387, 5.367, 10.265], [-4.538, 5.367, 10.265], [0.516, 7.231, 10.412], [-6.409, 7.231, 10.412], [-6.932, 8.723, 10.718], [-0.007, 8.723, 10.718], [-5.673, 12.137, 10.861], [-2.21, 4.555, 10.861], [-1.303, 3.244, 11.119], [-4.766, 10.826, 11.119], [-5.673, 9.515, 11.377], [-2.21, 1.932, 11.377], [-6.925, 12.921, 11.508], [-3.463, 5.339, 11.508], [-2.972, 6.814, 11.914], [-6.437, 14.396, 11.916], [-8.073, 8.688, 11.814], [-1.14, 8.682, 11.822], [-0.596, 3.447, 12.583], [-4.057, 11.026, 12.583], [-8.961, 7.788, 12.78], [-2.034, 7.782, 12.785], [-7.752, 12.289, 12.75], [-4.286, 4.715, 12.758], [-1.149, 6.916, 13.848], [-8.061, 6.928, 13.835], [0.549, 1.272, 13.564], [-2.909, 8.852, 13.569], [-0.108, 2.683, 13.917], [-3.568, 10.264, 13.918], [2.11, 6.17, 15.026], [-4.823, 6.167, 15.046], [-8.098, 12.257, 14.328], [-4.636, 4.677, 14.336], [1.008, 3.699, 14.59], [-2.454, 11.281, 14.59], [-1.142, 7.06, 15.468], [-8.058, 7.068, 15.455], [-7.009, 8.297, 15.819], [-0.09, 8.291, 15.824], [-1.33, 2.191, 14.898], [-4.787, 9.769, 14.902], [-6.721, 11.721, 15.003], [-3.261, 4.142, 15.016], [-5.649, 9.184, 16.16], [-2.191, 1.596, 16.153], [-1.143, 5.487, 16.09], [-4.6, 13.076, 16.069], [-4.836, 8.023, 16.995], [2.095, 8.02, 16.979], [-5.78, 10.596, 17.05], [-2.325, 2.999, 17.058], [-5.928, 12.101, 16.377], [-2.469, 4.508, 16.393], [-9.519, 7.591, 15.916], [-2.602, 7.581, 15.935], [-3.983, 6.824, 16.316], [2.953, 6.828, 16.294], [-3.515, 5.51, 17.213], [-6.966, 13.105, 17.195], [-0.778, 7.445, 20.079], [-1.012, 4.748, 20.086], [-1.256, 2.041, 20.075], [1.929, 6.901, 20.081], [-3.481, 8.008, 20.079], [-3.756, 5.276, 20.036], [-0.538, 10.137, 20.074], [-5.96, 11.235, 20.07], [-6.224, 8.518, 20.082], [-6.474, 5.816, 20.083], [-3.234, 10.704, 20.087], [1.684, 4.187, 20.08], [-8.931, 9.078, 20.083], [-5.706, 13.96, 20.068], [0.718, 8.528, 22.055], [0.468, 5.819, 22.065], [0.217, 3.104, 22.063], [-0.032, 0.396, 22.051], [-2.005, 9.063, 22.064], [-2.267, 6.347, 22.048], [-2.503, 3.647, 22.047], [-4.485, 12.307, 22.06], [-4.727, 9.603, 22.056], [-4.974, 6.901, 22.05], [-5.207, 4.201, 22.052], [-7.198, 12.856, 22.042], [-7.442, 10.151, 22.056], [-7.7, 7.436, 22.06], [-0.764, 7.432, 24.08], [-1.011, 4.724, 24.08], [-1.259, 2.016, 24.08], [1.957, 6.89, 24.08], [-3.485, 7.974, 24.08], [-3.732, 5.266, 24.08], [-0.517, 10.14, 24.08], [-5.958, 11.223, 24.08], [-6.205, 8.515, 24.08], [-6.453, 5.807, 24.08], [-3.237, 10.682, 24.08], [1.709, 4.182, 24.08], [-8.926, 9.057, 24.08], [-5.711, 13.931, 24.08], [0.72, 8.515, 26.043], [0.473, 5.807, 26.043], [0.225, 3.099, 26.043], [-0.022, 0.391, 26.043], [-2.001, 9.057, 26.043], [-2.248, 6.349, 26.043], [-2.495, 3.641, 26.043], [-4.474, 12.307, 26.043], [-4.721, 9.598, 26.043], [-4.969, 6.89, 26.043], [-5.216, 4.182, 26.043], [-7.195, 12.848, 26.043], [-7.442, 10.14, 26.043], [-7.689, 7.432, 26.043]]}, "structure_relaxed_by_DFT": {"cell_angstrom": [[3.463, 7.583, 0.0], [-10.388, 7.583, 0.0], [0.0, 0.0, 31.543]], "elements": ["Si", "Si", "O", "O", "O", "O", "O", "O", "Si", "Si", "O", "O", "O", "O", "O", "O", "Si", "Si", "O", "O", "Si", "Si", "O", "O", "Si", "Si", "O", "O", "O", "O", "O", "O", "Si", "Si", "O", "O", "O", "O", "O", "O", "Si", "Si", "O", "O", "Si", "Si", "O", "O", "Si", "Si", "O", "O", "O", "O", "O", "O", "Si", "Si", "O", "O", "O", "O", "O", "O", "Si", "Si", "O", "O", "Si", "Si", "O", "O", "Si", "Si", "O", "O", "O", "O", "O", "O", "Si", "Si", "O", "O", "O", "O", "O", "O", "Si", "Si", "O", "O", "Si", "Si", "O", "O", "Pt", "Pt", "Pt", "Pt", "Pt", "Pt", "Pt", "Pt", "Pt", "Pt", "Pt", "Pt", "Pt", "Pt", "Pt", "Pt", "Pt", "Pt", "Pt", "Pt", "Pt", "Pt", "Pt", "Pt", "Pt", "Pt", "Pt", "Pt", "Pt", "Pt", "Pt", "Pt", "Pt", "Pt", "Pt", "Pt", "Pt", "Pt", "Pt", "Pt", "Pt", "Pt", "Pt", "Pt", "Pt", "Pt", "Pt", "Pt", "Pt", "Pt", "Pt", "Pt", "Pt", "Pt", "Pt", "Pt"], "positions_angstrom": [[-5.518, 10.136, 6.587], [-2.056, 2.553, 6.587], [-5.874, 11.367, 5.529], [-2.411, 3.784, 5.529], [-0.776, 6.009, 5.5], [-7.701, 6.009, 5.5], [-4.474, 8.885, 6.311], [-1.011, 1.303, 6.311], [-5.589, 12.96, 5.773], [-2.127, 5.378, 5.773], [-6.952, 9.458, 6.882], [-0.026, 9.458, 6.882], [-1.386, 3.483, 7.754], [-4.848, 11.066, 7.754], [-6.877, 13.843, 6.253], [-3.414, 6.26, 6.253], [3.191, 7.64, 7.12], [-3.734, 7.64, 7.12], [1.288, 3.142, 7.768], [-2.175, 10.724, 7.768], [-8.193, 9.394, 7.914], [-1.268, 9.394, 7.914], [-9.209, 8.147, 7.672], [-2.284, 8.147, 7.672], [0.019, 3.789, 8.517], [-3.444, 11.372, 8.517], [0.3, 5.366, 8.651], [-6.625, 5.366, 8.651], [2.214, 7.22, 8.347], [-4.711, 7.22, 8.347], [-7.479, 9.394, 9.36], [-0.554, 9.394, 9.36], [1.39, 6.3, 9.413], [-5.535, 6.3, 9.413], [-0.203, 3.077, 9.958], [-3.666, 10.66, 9.958], [2.387, 5.367, 10.265], [-4.538, 5.367, 10.265], [0.516, 7.231, 10.412], [-6.409, 7.231, 10.412], [-6.932, 8.723, 10.718], [-0.007, 8.723, 10.718], [-5.673, 12.137, 10.861], [-2.21, 4.555, 10.861], [-1.303, 3.244, 11.119], [-4.766, 10.826, 11.119], [-5.673, 9.515, 11.377], [-2.21, 1.932, 11.377], [-6.925, 12.921, 11.508], [-3.463, 5.339, 11.508], [-2.977, 6.819, 11.902], [-6.44, 14.399, 11.906], [-8.075, 8.683, 11.81], [-1.145, 8.678, 11.815], [-0.593, 3.451, 12.576], [-4.054, 11.03, 12.576], [-8.966, 7.786, 12.785], [-2.04, 7.782, 12.787], [-7.74, 12.278, 12.746], [-4.275, 4.702, 12.751], [-1.161, 6.914, 13.845], [-8.075, 6.927, 13.84], [0.535, 1.271, 13.552], [-2.924, 8.852, 13.556], [-0.108, 2.687, 13.918], [-3.569, 10.268, 13.918], [2.116, 6.172, 15.01], [-4.817, 6.169, 15.025], [-8.09, 12.255, 14.33], [-4.63, 4.674, 14.334], [1.013, 3.699, 14.58], [-2.45, 11.281, 14.581], [-1.141, 7.057, 15.473], [-8.06, 7.068, 15.468], [-7.01, 8.302, 15.81], [-0.091, 8.293, 15.806], [-1.328, 2.195, 14.893], [-4.785, 9.776, 14.897], [-6.715, 11.718, 15.002], [-3.257, 4.138, 15.01], [-5.647, 9.187, 16.159], [-2.19, 1.597, 16.151], [-1.145, 5.483, 16.08], [-4.601, 13.075, 16.07], [-4.833, 8.021, 16.978], [2.092, 8.018, 16.966], [-5.778, 10.596, 17.043], [-2.326, 2.998, 17.043], [-5.929, 12.101, 16.383], [-2.471, 4.507, 16.394], [-9.523, 7.594, 15.916], [-2.603, 7.582, 15.926], [-3.982, 6.822, 16.306], [2.951, 6.826, 16.292], [-3.524, 5.507, 17.196], [-6.976, 13.1, 17.179], [-0.778, 7.438, 20.039], [-1.014, 4.737, 20.05], [-1.262, 2.03, 20.054], [1.933, 6.899, 20.059], [-3.489, 7.995, 20.052], [-3.746, 5.275, 20.018], [-0.534, 10.138, 20.045], [-5.959, 11.224, 20.05], [-6.224, 8.513, 20.056], [-6.47, 5.812, 20.044], [-3.241, 10.693, 20.048], [1.693, 4.187, 20.047], [-8.935, 9.066, 20.043], [-5.715, 13.944, 20.039], [0.71, 8.523, 22.021], [0.462, 5.815, 22.026], [0.219, 3.104, 22.024], [-0.03, 0.396, 22.019], [-2.007, 9.062, 22.024], [-2.262, 6.352, 22.014], [-2.506, 3.649, 22.014], [-4.482, 12.308, 22.021], [-4.728, 9.602, 22.023], [-4.977, 6.893, 22.016], [-5.218, 4.192, 22.015], [-7.202, 12.852, 22.014], [-7.451, 10.144, 22.02], [-7.702, 7.434, 22.022], [-0.769, 7.432, 24.005], [-1.016, 4.724, 24.005], [-1.263, 2.016, 24.005], [1.952, 6.89, 24.005], [-3.489, 7.974, 24.005], [-3.737, 5.266, 24.005], [-0.521, 10.14, 24.005], [-5.963, 11.223, 24.005], [-6.21, 8.515, 24.005], [-6.457, 5.807, 24.005], [-3.242, 10.682, 24.005], [1.705, 4.182, 24.005], [-8.931, 9.057, 24.005], [-5.715, 13.932, 24.005], [0.715, 8.515, 25.968], [0.468, 5.807, 25.968], [0.221, 3.099, 25.968], [-0.027, 0.391, 25.968], [-2.005, 9.057, 25.968], [-2.253, 6.349, 25.968], [-2.5, 3.641, 25.968], [-4.478, 12.307, 25.968], [-4.726, 9.599, 25.968], [-4.973, 6.891, 25.968], [-5.22, 4.182, 25.968], [-7.199, 12.848, 25.968], [-7.446, 10.14, 25.968], [-7.694, 7.432, 25.968]]}, "notes_on_the_results": {"warnings": ["The face's reconstructions come from short searches, so the film or the bare face may prefer yet another."], "why_null": "Values of ceramic_surface_energy_mean_of_both_faces_J_per_m2 that aren't known to be sound are left out."}, "run_times": ["search of a film's placings with PET-MAD (152 atoms): 203 s on 16 vCPUs (AMD EPYC).", "r²SCAN+rVV10 relaxation of a slab, 5 runs (56 to 152 atoms): 59 to 1,202 s each on 16 vCPUs (AMD EPYC, Intel Xeon).", "r²SCAN+rVV10 single point of a bare slab, 2 runs (96 atoms): 39 to 147 s each on 16 vCPUs (Intel Xeon).", "r²SCAN+rVV10 single point of a bare film in the DFT code, 2 runs (56 atoms): 123 to 140 s each on 16 vCPUs (Intel Xeon).", "r²SCAN+rVV10 single point of a joined cell, 2 runs (152 atoms): 163 to 395 s each on 16 vCPUs (Intel Xeon).", "r²SCAN+rVV10 single point of a crystal (12 atoms): 11 s on 16 vCPUs (Intel Xeon).", "HSE06 single point of a crystal (12 atoms): 13 s on 16 vCPUs (AMD EPYC).", "search of a film's placings with PET-MAD (152 atoms): 82 s on 16 vCPUs (AMD EPYC).", "r²SCAN+rVV10 relaxation of a joined cell (152 atoms): 660 s on 16 vCPUs (Intel Xeon).", "r²SCAN+rVV10 relaxation of a bare slab, 2 runs (96 atoms): 69 to 104 s each on 16 vCPUs (Intel Xeon).", "r²SCAN+rVV10 relaxation of a bare film in the DFT code, 2 runs (56 atoms): 140 to 233 s each on 16 vCPUs (Intel Xeon)."]}